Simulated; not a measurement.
{"formula": "Rb2VO(P2O7)", "space_group": "Pnma", "property": "Bader charges", "method": {"name": "r²SCAN+U (U = 1 eV on V), with Bader's analysis of the density", "program": "our DFT code", "known_error": "In our tests on over 100 crystals, our DFT code's and VASP's mean charges of an element differed by 0.01 e in the median, and by about 0.3 e at most, in perchlorates, where our DFT code's match a calculation with all the electrons."}, "notes": ["Sites are numbered by element in the order of the structure's list, and are given only where an element's atoms differ by 0.05 e or more.", "A Bader charge is not an oxidation state: in a salt it's usually smaller, and in an alloy it also counts how the atoms share the space.", "Our own script averages the atoms' charges, and gives any maximum of the density on a bond between two like atoms of a non-metal or metalloid to those atoms.", "The remaining notes are on the crystal's structure and ground state.", "r²SCAN+U can choose the wrong magnetic order, or give one to a crystal that really has none.", "A U can give moments to a compound with one d electron that really has none, as it does the metal SrVO₃, and VO₂, whose ions really pair."], "caution": "The crystal's structure or ground state is in some doubt; see the notes after the results.", "structure": {"cell": {"a": 12.465, "b": 7.206, "c": 9.547}, "sites": [["Rb", "4c", 0.1001, 0.25, 0.1322], ["Rb", "4c", 0.3958, 0.25, 0.9173], ["V", "4c", 0.2886, 0.25, 0.475], ["P", "8d", 0.1528, 0.0453, 0.7239], ["O", "4c", 0.1583, 0.25, 0.7947], ["O", "4c", 0.4087, 0.25, 0.5322], ["O", "8d", 0.0396, 0.5159, 0.7088], ["O", "8d", 0.2241, 0.5663, 0.8231], ["O", "8d", 0.2111, 0.0604, 0.5821]], "relaxed_in": "r²SCAN+U (U = 1 eV on V)", "starting_structure": "a calculated one from the Materials Project"}, "values": {"mean_charges_e": {"Rb": 0.91, "V": 2.15, "P": 3.86, "O": -1.46}, "charges_of_unlike_sites_e": {"O1": -1.62, "O2": -0.89, "O3": -1.56, "O4": -1.52, "O5": -1.52}, "mean_basin_volumes_Å3": {"Rb": 27.7, "V": 8.2, "P": 2.9, "O": 17.7}}, "ground_state": {"method": "r²SCAN+U", "program": "our DFT code", "energy_above_hull_meV_per_atom": 7, "magnetic_order": "ferromagnetic", "kind_of_order_is_decided_in_this_method": false}, "notes_on_the_results": {"notes": ["The remaining notes are on the crystal's structure and ground state.", "The crystal lies 7 meV per atom above another structure of this formula, a measured one (COD 1530290) in space group P2_12_12_1.", "The magnetic order is undecided, since the lowest states are too close to rank with confidence."]}, "run_times": {"this_property": ["Our DFT code, r²SCAN+U single point with Bader charges (52 atoms, 48 k-points, spin-polarised): 1.9 min on 16 vCPUs (AMD EPYC)."]}}